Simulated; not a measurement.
{"formula": "Hf3NbC4", "space_group": "R-3m", "property": "relaxed structure and formation energy", "method": {"name": "r²SCAN", "program": "dft", "known_error": "On alloys and other crystals with few anions or none in our tests, it missed measured formation enthalpies by 0.05 eV per atom and volumes by 1.5% on average. Its competing phases and elements may have used any of our builds. Put on one zero, their energies agreed within 0.13 meV per atom in nine of ten, but about one magnetic run in fifty ended in another state."}, "notes": ["A learned potential took the relaxation's first steps, and DFT finished it. No distortion of lower symmetry was looked for, except any that an order of spins or orbitals brings, so the crystal may be unstable against one.", "The values with spin–orbit coupling rest on a further run, with no atom moved. All the others leave it out.", "The hull is built from a list of measured and predicted phases of these elements, in the same method. Most of those were relaxed by a learned potential and then loosely by DFT, which in a few left the potential's cell as it was.", "In our tests the cohesive energies of 22 transition metals missed by 0.4 eV per atom on average, and a compound carries its elements' errors in proportion.", "The states at the Fermi level are averaged over about 0.1 eV.", "A label such as Hf1 counts that element's sites, in the structure's order.", "The formation energy is relative to hcp Hf, bcc Nb and graphite."], "values": {"formation_energy_eV_per_atom": -0.986, "energy_above_hull_meV_per_atom": 5, "cohesive_energy_eV_per_atom": 7.98, "band_gap_eV": 0.0, "states_at_fermi_level_per_eV_per_atom": 0.23, "unenhanced_sommerfeld_coefficient_mJ_per_K2_per_mol_of_atoms": 0.54, "density_g_per_cm3": 11.56, "volume_Å3_per_atom": 12.15, "magnetic_order": "none", "formation_energy_with_spin_orbit_eV_per_atom": -0.986, "band_gap_with_spin_orbit_eV": 0.0, "states_at_fermi_level_with_spin_orbit_per_eV_per_atom": 0.23, "dimensions_of_bonding": 3, "is_polar": false, "nearest_neighbours_Å": {"Nb–C": 2.27, "Hf–C": 2.3}, "neighbours": {"Hf1": "6 C at 2.31 Å and 12 Hf (6 at 3.25 and 6 at 3.27 Å) [HfC₆ octahedron]", "Hf2": "6 C (3 at 2.30 and 3 at 2.32 Å), 3 Nb at 3.23 Å and 9 Hf (6 at 3.25 and 3 at 3.27 Å) [HfC₆ octahedron]", "Nb": "6 C at 2.27 Å, 6 Hf at 3.23 Å and 6 Nb at 3.25 Å [NbC₆ octahedron]", "C1": "3 Nb at 2.27 Å and 3 Hf at 2.32 Å", "C2": "6 Hf (3 at 2.30 and 3 at 2.31 Å)"}, "lowest_mixture_of_other_formulas": [{"formula": "Hf5NbC6", "space_group": "C2/m", "share_of_atoms": 0.75, "formation_energy_eV_per_atom": -1.027, "structure_is_from": "Alexandria"}, {"formula": "HfNbC2", "space_group": "R-3m", "share_of_atoms": 0.25, "formation_energy_eV_per_atom": -0.88, "structure_is_from": "the Materials Project"}], "energy_above_that_mixture_meV_per_atom": 5}, "structure": {"cell": {"a": 3.251, "c": 31.869}, "sites": [["Hf", "3a", 0, 0, 0], ["Hf", "6c", 0, 0, 0.2491], ["Nb", "3b", 0, 0, 0.5], ["C", "6c", 0, 0, 0.1267], ["C", "6c", 0, 0, 0.3756]], "relaxed_in": "r²SCAN", "before_relaxation": {"source": "a calculated one, made by putting other elements into a structure from the Materials Project or the Crystallography Open Database and relaxing it with the learned potential PET-OMat", "space_group": "R-3m", "cell": {"a": 3.256, "c": 31.928}, "sites": [["Hf", "3a", 0, 0, 0], ["Hf", "6c", 0, 0, 0.2493], ["Nb", "3b", 0, 0, 0.5], ["C", "6c", 0, 0, 0.1264], ["C", "6c", 0, 0, 0.3755]]}}, "notes_on_the_results": {"notes": ["Through its 6 C, Hf1 shares edges with 12 Hf, and corners with 6 Hf (Hf–C–Hf 180°). Through its 6 C, Hf2 shares edges with 9 Hf and 3 Nb, and corners with 3 Hf (Hf–C–Hf 180°) and 3 Nb. Through its 6 C, Nb shares edges with 6 Hf and 6 Nb, and corners with 6 Hf.", "Another structure of this formula, one from Alexandria in space group Cmmm, lies 4 meV per atom below the crystal, which counts as a tie, and has nearly the same volume.", "No lower state came from starting with parallel or opposed spins."]}, "run_times": {"relaxation_and_ground_state": ["The learned potential PET-MAD, first guess at the structure, which DFT may not use (8 atoms): 15 s on 4 vCPUs (Intel Xeon).", "r²SCAN single point, 10 runs: from 5 s (8 atoms, 98 k-points, spin-polarised) to 58 s (8 atoms, 1,024 k-points) on 4 vCPUs, summing to 3.7 min.", "r²SCAN relaxation (8 atoms, 432 k-points, 5 steps): 44 s on 4 vCPUs (AMD EPYC 7R43).", "r²SCAN single point with band energies (8 atoms, 432 k-points, bands at 208 k-points): 9 s on 4 vCPUs (AMD EPYC 9R45).", "r²SCAN single point with density of states (8 atoms, 196 k-points, 1,568-point k-mesh for the density of states): 10 s on 4 vCPUs (Intel Xeon 6975P-C).", "r²SCAN+SOC single point with density of states (8 atoms, 196 k-points, 1,568-point k-mesh for the density of states): 3 s on one H100 GPU.", "Together these used 20 vCPU-minutes and 3 s of an H100."]}}